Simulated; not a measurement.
{"formula": "CaLaPdPt", "space_group": "Amm2", "property": "plasma frequency and Fermi velocity", "method": {"name": "r²SCAN", "program": "The DFT code and BoltzTraP2 26.3.1", "known_error": "In our tests on 28 metals, its plasma frequencies missed the measured ones by 13% in the median and were mostly too high, most of all in the magnets Fe and FeSn, at 1.7 and 2.6 times the measured."}, "notes": ["BoltzTraP2 interpolated the bands from 342 irreducible k-points. The sums over the Fermi surface are at 300 K, without spin–orbit coupling. The plasma frequency is Drude's, unscreened. All electrons are taken to have one mean free path λ, which isn't calculated. Correlations that make electrons heavier are left out."], "structure": {"cell": {"a": 4.526, "b": 3.955, "c": 10.788}, "sites": [["Ca", "2a", 0, 0, 0], ["La", "2b", 0.5, 0, 0.277], ["Pd", "2a", 0, 0, 0.7179], ["Pt", "2b", 0.5, 0, 0.5542]], "relaxed_in": "r²SCAN", "starting_structure": "a calculated one from the Alexandria database"}, "values": {"plasma_frequency_eV": 4.01, "rms_fermi_velocity_1e5_m_per_s": 5.27, "resistivity_times_mean_free_path_1e-16_ohm_m2": 16.8, "lowest_plasma_frequency_eV": 3.56, "highest_plasma_frequency_eV": 4.23, "resistivity_times_mean_free_path_along_best_axis_1e-16_ohm_m2": 14.7, "resistivity_times_mean_free_path_along_worst_axis_1e-16_ohm_m2": 20.3}, "ground_state": {"method": "r²SCAN", "program": "dft", "energy_above_hull_meV_per_atom": 6, "magnetic_order": "none"}, "notes_on_the_results": {"notes": ["The plasma frequency is 4.23 eV along a, 4.21 along b and 3.56 along c, with a root mean square of 4.01. On their own k-mesh, these sums have 0.54 states per eV and atom at the Fermi level.", "The resistivity times λ is 14.7 × 10⁻¹⁶ Ω m² along b, 16.2 along a and 20.3 along c, with a harmonic mean of 16.8."]}, "run_times": {"this_property": ["r²SCAN single point with band energies, 3 runs (4 atoms, 480 k-points): from 23 s (bands at 136 k-points) to 31 s (bands at 320 k-points) on 4 vCPUs (AMD EPYC), summing to 77 s.", "BoltzTraP2, band interpolation and Boltzmann transport, 2 runs (4 atoms, 3 bands): 5 s (136 irreducible k-points) and 5 s (342 irreducible k-points) on 4 vCPUs (AMD EPYC).", "Together these used 5.8 vCPU-minutes."]}}